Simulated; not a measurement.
{"formula": "TlAg2GaS4", "space_group": "I-4", "property": "Bader charges", "method": {"name": "r²SCAN, with Bader's analysis of the density", "program": "our DFT code", "known_error": "In our tests on over 100 crystals, our DFT code's and VASP's mean charges of an element differed by 0.01 e in the median, and by about 0.3 e at most, in perchlorates, where our DFT code's match a calculation with all the electrons."}, "notes": ["A Bader charge is not an oxidation state: in a salt it's usually smaller, and in an alloy it also counts how the atoms share the space.", "Our own script averages the atoms' charges, and gives any maximum of the density on a bond between two like atoms of a non-metal or metalloid to those atoms.", "The values leave out spin–orbit coupling.", "The remaining notes are on the crystal's structure and ground state.", "r²SCAN puts Cu's and Ag's filled d levels too high, so such a compound's gap is typically 0.6 to 1.1 eV too narrow, and can close."], "values": {"mean_charges_e": {"Tl": 0.95, "Ag": 0.44, "Ga": 1.32, "S": -0.79}, "mean_basin_volumes_Å3": {"Tl": 23.9, "Ag": 22.5, "Ga": 12.8, "S": 26.8}}, "structure": {"cell": {"a": 5.839, "c": 11.067}, "sites": [["Tl", "2a", 0, 0, 0], ["Ag", "2b", 0, 0, 0.5], ["Ag", "2c", 0, 0.5, 0.25], ["Ga", "2d", 0, 0.5, 0.75], ["S", "8g", 0.2284, 0.2683, 0.6345]], "relaxed_in": "r²SCAN", "starting_structure": "a calculated one, made by putting other elements into a structure from the Materials Project or the Crystallography Open Database and relaxing it with the learned potential PET-OMat"}, "ground_state": {"method": "r²SCAN", "program": "our DFT code", "energy_above_hull_meV_per_atom": 16, "magnetic_order": "none"}, "run_times": {"this_property": ["Our DFT code, r²SCAN single point with Bader charges (8 atoms, 200 k-points): 20 s on 4 vCPUs (Intel Xeon)."]}}